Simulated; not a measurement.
{"step": "MoBr4* → MoBr3* + Br*", "covered_by": "Cl*, 10 in the cell, or 8.1 a nm²", "face": "tetragonal MoSi₂(112)", "about": "Part of a network of reactions for the thermal atomic layer deposition of MoSi2 on itself. The slab was cut from the crystal at rev-vdW-DF2's lattice (a = 3.215, c = 7.867 Å), and is 8.3 Å thick, with its lowest 57% of atoms held and Si outermost. In rev-vdW-DF2 it had the lowest surface energy of 19 endings of 9 low-index faces that aren't polar, each in its smallest cell, at chemical potentials midway between those of the film's equilibria with its two neighbouring solids. In rev-vdW-DF2's tests of this slab with Cl, CO and an adatom, a finer k-mesh than the energies' moved an energy of adsorption by up to 0.02 eV (1.8%), a wider cell (where the site was the same) by 0.03 eV (2.3%), and more held layers by 0.09 eV (7.4%), where the percentages are of those energies' mean size. Its outer atoms shift off their symmetric places, in patterns that lie within 0.02 eV a cell of one another. The film is taken to be this form of the crystal, though it may grow in another, or be amorphous.", "method": "Plane-wave PAW DFT in our DFT code. rev-vdW-DF2 made the structures and vibrations, from starts that learned potentials proposed, and r²SCAN+rVV10, optB88-vdW and RPBE are single points on those structures. optB88-vdW is close kin to rev-vdW-DF2, so their agreement shows little. RPBE has no dispersion, so it binds large fragments too weakly, to the slab and to each other. A star marks what is adsorbed. Energies are electronic, with no zero-point energy unless they say so. PET-MAD ran with D3 dispersion. The slab is Mo24Si60, with its lowest 48 atoms held, in a cell of 1.24 nm² by 27.5 Å, with a dipole correction. Its k-mesh is 2×2 shifted for structures and 3×3 for energies, which are extrapolated from a Gaussian smearing of 0.2 eV. Each energy had a search for lower electronic states. rev-vdW-DF2's also tested for a magnet, and the other methods have spin only where it found one. In a bond or a structure the slab's atoms are marked (s) and the layer's (l), and z is from the slab's highest atom under the layer alone. Atoms count as bonded within 1.22 times the sum of their covalent radii plus 0.1 Å, and hollows of different stacking aren't told apart. Wavenumbers are with the slab held still, so by the reduced mass the stretch of a bond to one of its atoms is too low, by up to about half where that atom is much the lighter. The layer is held still too, so the stretch of a heavy atom's bond to one of its light atoms can be several times too low. The layer's copies are spectators, and whatever the equation names is added to them. Every structure has that same count, which stay whole on the slab but are arranged anew, and its energy is taken against the layer alone, as its own search arranged it, which needn't be the lowest way. What is added can squeeze the spectators into the rest of a small cell, which can cost more than on a wide face at this coverage. Only a metal atom that is added, bare or in a complex, may bond to spectators, and not if one of its ligands is their like. Any other bond to one counts as another species, and so as another step. Whether such a layer would form, or last at a process's temperature, isn't tested here. Each reactant and product is at its lowest found, in a cell of its own with the whole layer. But MoBr4* was sought by landing the free molecule, so a lower form may lie behind a barrier. A path may pass through such a form, and the values still count from the given one.", "the_layer_alone_in_rev-vdW-DF2": {"copies_by_their_bonds": {"Cl to 1 Si": 7, "Cl to 1 Mo and 1 Si": 3}, "it_rebuilds_the_face": "It moves atoms of the slab by up to about 1.3 Å."}, "search": "The learned potential PET-MAD began 18 scans and 40 guesses with the bonds half made, tried tops in 64 further arrangements of the spectators, and refined the lowest. DFT tried 3 of its lowest paths, and a lower one may exist. Moves between sites, of the spectators too, are taken to be faster than the step.", "known_errors": ["Against 15 barriers of small molecules on Ru, Rh, Ir and NiAl, derived from measurements (three are those of functionals that match molecular beams, one of them RPBE), the mean absolute error was 0.41 eV (46% of the mean size) in rev-vdW-DF2, 0.50 (55%) in r²SCAN+rVV10, 0.35 (39%) in optB88-vdW and 0.16 (18%) in RPBE. On average rev-vdW-DF2 put the 7 from the gas 0.56 eV (77%) too low, the 5 splittings on the surface 0.29 eV (31%) too low and the 3 recombinations 0.28 eV (22%) too high. In rev-vdW-DF2, 29 differences between them of over 0.2 eV (0.87 on average) were 58% off, and 86% had the right sign. So rev-vdW-DF2 missed our pass mark (0.2 eV and 25%, with differences under 50% off and 85% right in sign). RPBE met it. Trends between faces are barely tested. No measured case had a halogen, a precursor or a large ligand, or was on Mo or a silicide.", "In all 26 whole reactions that were checked against tabulated enthalpies (of metal halides, carbonyls and RuO₄), all four methods put the way from the gaseous precursor to the film too far uphill, by a mean 1.6 to 1.9 eV a molecule (47% to 57% of the mean size). Their spread doesn't show this error, and how it's shared among the steps is unknown.", "That check is of clean faces. Among spectators only two values were checked, water's binding among O on Ru and CO's barrier to burning among O on Rh (with 0.44 of a layer, against the measured 0.5), and the mean absolute error was 0.18 eV (20% of the mean size) in rev-vdW-DF2, 0.33 (37%) in r²SCAN+rVV10, 0.18 (21%) in optB88-vdW and 0.27 (30%) in RPBE. These are too few for a pass.", "A lower arrangement may exist. A fragment that is no step's reactant has seldom had such a start.", "Of 161 random states and tops on covered faces, a search twice as long from another seed found one lower by over 0.1 eV for 29 (18%), by 1.12 eV at most, and only a higher one for 25. It found one for 1 of the 2 that had none.", "In 14 random cases with no spin in the narrower cells, VASP's r²SCAN+rVV10 gave the saddles' heights over their two ends within 0.008 eV of this program's on average (1.0% of their mean size), and 0.04 eV at worst."], "outcome": "The top is a saddle that was converged on DFT's forces, with a negative curvature along its mode. DFT relaxations from its two sides gave the structures before and after it. Those could stop at 0.05 eV/Å, so either may be a shelf and no true minimum.", "top_above_the_reactants_eV": {"covered": {"rev-vdW-DF2": 1.17, "r²SCAN+rVV10": 1.55, "optB88-vdW": 1.48, "RPBE": 2.99, "range": "1.82 eV, 101% of their mean size (0.38 eV without RPBE)"}, "clean": {"rev-vdW-DF2": 0.05, "r²SCAN+rVV10": 0.04, "optB88-vdW": 0.04, "RPBE": -0.04}}, "top_above_the_free_molecule_eV": {"covered": {"rev-vdW-DF2": 0.72, "r²SCAN+rVV10": 1.1, "optB88-vdW": 0.85, "RPBE": 3.74, "range": "3.02 eV, 188% of their mean size (0.38 eV without RPBE)", "signs": "agree"}, "clean": {"rev-vdW-DF2": -2.93, "r²SCAN+rVV10": -2.98, "optB88-vdW": -2.93, "RPBE": -1.41}}, "rise_of_the_top_from_the_clean_face_eV": {"rev-vdW-DF2": 3.65, "r²SCAN+rVV10": 4.07, "optB88-vdW": 3.78, "RPBE": 5.15, "range": "1.50 eV, 36% of their mean size (0.42 eV without RPBE)", "signs": "agree"}, "entrance": {"about": "A rough estimate of what it costs to get through the layer. PET-MAD pressed the molecule through the layer onto the slab and lifted it off in several ways, and DFT relaxed only the highest point of the lowest one or two, with the height of its centre held and springs that keep its bonds from stretching far, which can raise it. A point whose layer then moved by over 0.8 Å is passed over, so the easiest way in may be lower. It lay 2.5 Å from the slab. That is no saddle, it includes any rearranging of the layer, and the factor has no entropy.", "above_the_free_molecule_eV": {"rev-vdW-DF2": 0.37, "r²SCAN+rVV10": 0.7, "optB88-vdW": 0.4, "RPBE": 2.71, "range": "2.34 eV, 224% of their mean size (0.33 eV without RPBE)", "signs": "agree"}, "°C": [200, 300, 400], "log10_Boltzmann_factor": {"rev-vdW-DF2": [-4.0, -3.3, -2.8], "r²SCAN+rVV10": [-7.5, -6.2, -5.3], "optB88-vdW": [-4.2, -3.5, -3.0], "RPBE": [-28.8, -23.8, -20.3], "range": [24.8, 20.5, 17.5], "range_without_RPBE": [3.5, 2.9, 2.5]}}, "rates": {"about": "By transition-state theory, at kT/h over the highest in free energy of the top and the two sides, with no tunnelling, diffusion or count of equivalent paths. Where two fragments meet, a constant is per site, and is to be multiplied by both coverages. The adsorbate's atoms vibrate harmonically on a rigid slab, with imaginary modes and those under 50 cm⁻¹ raised to that, which understates the entropy of what is loosely bound. They leave out the layer's own vibrations and the entropy of its arrangements. The products apart have no energy here, so no rise to them is counted.", "°C": [200, 300, 400], "forward": {"rev-vdW-DF2_zero_point_change_to_the_top_eV": 0.01, "rev-vdW-DF2_prefactor_over_the_top_at_300_°C_per_s": "1.9e+10", "log10_rate_constant_per_s": {"rev-vdW-DF2": [-2.3, -0.1, 1.4], "r²SCAN+rVV10": [-6.3, -3.5, -1.4], "optB88-vdW": [-5.6, -2.9, -0.9], "RPBE": [-21.6, -16.1, -12.2], "range": [19.3, 16.0, 13.6], "range_without_RPBE": [4.0, 3.4, 2.8]}}, "from_the_gas": {"about": "Of an ideal gas that is trapped at every collision, and then either leaves or takes this step, on 15 sites a nm². It assumes a free way to where the path begins, which may be a ready hole in the layer, so the real chance may be orders of magnitude lower, as by the entrance's factor.", "collisions_per_site_and_s_at_10_Pa": [4000.0, 3600.0, 3300.0], "log10_chance_per_collision_if_the_way_in_is_free": {"rev-vdW-DF2": [-16.0, -14.5, -13.3], "r²SCAN+rVV10": [-20.0, -17.8, -16.2], "optB88-vdW": [-17.4, -15.6, -14.3], "RPBE": [-48.2, -41.1, -36.0], "range": [32.2, 26.6, 22.7], "range_without_RPBE": [4.0, 3.3, 2.9]}}}, "in_rev-vdW-DF2": {"apart": {"MoBr4*": "it lies clear of the slab; Mo to a spectator's Cl"}, "along_the_path": {"before": {"eV_against_the_top_on_the_structures_mesh": -0.24, "parting_Mo1–Br5_Å": 2.68, "bonded": "Mo to 1 Mo and 2 Si; Br to 1 Si (×2); Br to 1 Mo and 1 Si; Mo to a spectator's Cl (×2)"}, "top": {"eV_against_the_top_on_the_structures_mesh": 0.0, "parting_Mo1–Br5_Å": 3.47, "bonded": "Mo to 1 Mo and 2 Si; Br to 1 Si (×2); Br to 1 Mo and 1 Si; Mo to a spectator's Cl (×2)"}, "after": {"eV_against_the_top_on_the_structures_mesh": -0.06, "parting_Mo1–Br5_Å": 3.93, "bonded": "Mo to 2 Si; Br to 1 Si (×2); Br to 1 Mo and 2 Si; Mo to a spectator's Cl (×2)"}}, "at_the_top": {"bonds_to_the_slab_Å": {"Mo1–Si(s)": [2.46, 2.58], "Mo1–Mo(s)": [3.44], "Br2–Si(s)": [2.47], "Br4–Si(s)": [2.39], "Br5–Mo(s)": [2.68], "Br5–Si(s)": [2.76]}, "own_bonds_Å": {"Mo1–Br2": 2.69, "Mo1–Br3": 2.55, "Mo1–Br4": 2.58}, "bader_charge_e": -0.58, "bader_charges_e": {"Mo1": 1.11, "Br2": -0.44, "Br3": -0.41, "Br4": -0.43, "Br5": -0.41}, "work_function_eV": {"the_layer_alone": 5.7, "with_it": 5.8}, "moment_of_the_cell_μB": 0.47, "wavenumbers_cm-1": "53 59 76 81 110 120 130 142 150 155 173 175 198 230 259", "to_the_nearest_spectators_Å": ["Mo1–Cl(l) 2.40", "Mo1–Cl(l) 2.48", "Br4–Cl(l) 3.08"], "structure_Å": "Mo1 0.00 0.00 1.10; Br2 -1.68 -2.08 1.39; Br3 -0.56 0.16 3.59; Br4 1.51 -1.85 2.09; Br5 -3.35 0.31 0.24; Mo(s) -1.73 -0.06 -1.87; Si(s) 0.67 -1.03 -1.16; Si(s) 0.03 1.68 -0.69; Si(s) -2.45 -2.43 -0.93; Si(s) 2.77 -2.67 0.24; Si(s) -2.44 2.33 -1.40; Cl(l) 2.06 1.20 1.40; Cl(l) -0.82 2.34 1.28; Cl(l) 3.60 -4.06 1.60"}}, "notes": ["MoBr4* is bound differently on the clean face (Mo to 1 Mo and 2 Si; Br to 1 Si (×4)), so the two faces' values are of unlike states.", "Where a top lies below the reactants or the products, the barrier is only the rise to the higher of those.", "In RPBE the reactant lies above the free molecule at this structure, so barriers and rates from that state mean little there."], "doubts": ["Some of these results are doubtful; see the notes after them."], "notes_on_the_results": {"doubts": ["MoBr4*, with the layer, moves an atom of the slab by about 1.37 Å, so it doesn't simply lie on the face as that was cut.", "On PET-MAD 24 of 112 starts of MoBr4* on the clean face broke up, so it may split as it lands. Its state is only the lowest that stayed whole.", "On a rigid slab the saddle has no imaginary mode, so its lowest one is left out of the rates.", "The top, with the layer, moves an atom of the slab by about 1.59 Å, so it doesn't simply lie on the face as that was cut."]}, "run_times": ["a search for a fragment's layers with the learned potential PET-MAD (102 atoms): 1,778 s on 16 vCPUs (AMD EPYC).", "anneals by molecular dynamics, and relaxations with a learned potential, and not DFT (94 atoms): 93 s on one shared H100.", "relaxations with a learned potential, and not DFT (94 atoms): 1 s on one shared H100.", "rev-vdW-DF2 relaxation of a slab in our DFT code, 5 runs (94 atoms): 45 to 135 s each on 16 vCPUs (AMD EPYC).", "rev-vdW-DF2 single point on a slab in our DFT code, with a search for lower electronic states, 4 runs (94 to 99 atoms): 84 to 444 s each on 16 vCPUs (AMD EPYC, Intel Xeon).", "a search for a fragment's poses with the learned potential PET-MAD (89 atoms): 1,270 s on 16 vCPUs (AMD EPYC).", "a search for a step's saddles with the learned potential PET-MAD, 2 runs (89 to 99 atoms): 709 to 2,186 s each on 16 vCPUs (AMD EPYC, Intel Xeon).", "a search for a fragment's poses among spectators with the learned potential PET-MAD (99 atoms): 1,582 s on 16 vCPUs (AMD EPYC).", "rev-vdW-DF2 search for a saddle and its ends in our DFT code, with the learned potential PET-MAD choosing the steps (99 atoms): 3,209 s on 16 vCPUs (AMD EPYC).", "r²SCAN+rVV10 single point on a slab in our DFT code, with a search for lower electronic states, 2 runs (94 to 99 atoms): 399 to 878 s each on 16 vCPUs (Intel Xeon).", "optB88-vdW single point on a slab in our DFT code, with a search for lower electronic states, 2 runs (94 to 99 atoms): 60 to 252 s each on 16 vCPUs (AMD EPYC, Intel Xeon).", "RPBE single point on a slab in our DFT code, with a search for lower electronic states, 2 runs (94 to 99 atoms): 41 to 798 s each on 16 vCPUs (AMD EPYC, Intel Xeon).", "rev-vdW-DF2 force constants of an adsorbate by finite differences in our DFT code (99 atoms): 602 s on 16 vCPUs (AMD EPYC)."]}